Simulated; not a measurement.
{"formula": "K3MnF6", "space_group": "P2_1/c", "property": "magnetic ground state among collinear orders", "method": {"name": "r²SCAN+U (U = 1.7 eV on Mn)", "program": "dft", "known_error": "On oxides and halides with a U in our tests, it told rightly whether a magnet has a net moment or is an antiferromagnet in 158 of 184, missed measured ordered moments by 0.3 μB on average, and gave an order to 10 of 11 that really have none. Its competing phases and elements may have used any of our builds. Put on one zero, their energies agreed within 0.13 meV per atom in nine of ten, but about one magnetic run in fifty ended in another state."}, "notes": ["The moments are spins alone, and a site's is that within a sphere whose radius is about 0.4 of its atom's shortest bond.", "A label such as F3 counts that element's sites, in the structure's order.", "In our tests on five chlorides and bromides, the gap in r²SCAN with a U was up to 1.5 eV too narrow. We have tested no fluoride, whose gap may be several eV too narrow."], "caution": "Some of these results are doubtful; see the notes after them.", "structure": {"cell": {"a": 6.066, "b": 6.388, "c": 10.493, "beta": 125.86}, "sites": [["K", "2a", 0, 0, 0], ["K", "4e", 0.267, 0.0536, 0.7481], ["Mn", "2d", 0.5, 0, 0.5], ["F", "4e", 0.2, 0.0433, 0.2932], ["F", "4e", 0.2848, 0.6692, 0.0358], ["F", "4e", 0.3897, 0.236, 0.0679]], "relaxed_in": "r²SCAN+U (U = 1.7 eV on Mn)", "starting_structure": "a guess, made by putting other elements into a known structure and scaling its cell"}, "values": {"magnetic_order": "ferromagnetic", "kind_of_order_is_decided_in_this_method": false, "net_moment_μB_per_formula_unit": 4.0, "magnetisation_T": 0.28, "site_moments_μB": {"Mn": 3.3, "F3": 0.06}}, "ground_state": {"method": "r²SCAN+U", "program": "dft", "energy_above_hull_meV_per_atom": 0}, "notes_on_the_results": {"notes": ["The lowest orders that were compared lie within 1 meV per magnetic atom of each other, so in this method the crystal would order only below about 10 K, if at all, unless other pairs of spins couple more strongly.", "Learned potentials relaxed some other structures of this formula and put them higher, and DFT didn't calculate them, so one may still be lower.", "The magnetic order is undecided, since the lowest states are too close to rank with confidence.", "This is the lowest state found from 14 collinear starts and from another calculation's result.", "Parallel spins end 16.1 meV per Mn lower from a later start than from an earlier one, which may come from another structure, other moments or another filling of the orbitals.", "The electrons with a U may settle in several states, and this is the lowest that a search found in this cell.", "The search for the ground state also went on from the structure and moments of another calculation of this crystal, which had ended lower than its usual starts, and whose times aren't counted here. That calculation began from its own structure, in space group P2_1/c, which may have been a measured one."]}}